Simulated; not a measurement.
{"formula": "Rb2KIrH6", "space_group": "Fm-3m", "property": "elastic stiffness", "method": {"name": "r²SCAN, from the stresses under strains of about 1% with the atoms relaxed, at 0 K", "program": "dft", "known_error": "In our tests of r²SCAN on semiconductors and insulators without moments, the bulk modulus was typically 6% from the measured one (167 crystals), and the shear modulus 4%, mostly too high (57)."}, "notes": ["The constants are the independent ones, in Voigt's notation.", "The first three moduli are a polycrystal's, as Hill's means of Reuss's and Voigt's bounds, and they give the sound speeds and the Debye temperature. The hydrostatic bulk modulus is a single crystal's, in the limit of zero pressure. The minimum conductivity is Cahill's estimate of what vibrations alone would carry in the same solid fully disordered, at high temperature, and isn't the crystal's.", "An elastically stable crystal can still have unstable vibrations.", "The values leave out spin–orbit coupling.", "The remaining notes are on the crystal's structure and ground state.", "The gap in r²SCAN is typically 20 to 30% too narrow, by our tests.", "With spin–orbit coupling a gap in r²SCAN is usually too narrow, so it needn't be nearer the real one than the gap without."], "structure": {"cell": {"a": 8.547}, "sites": [["Rb", "8c", 0.25, 0.25, 0.25], ["K", "4a", 0, 0, 0], ["Ir", "4b", 0.5, 0.5, 0.5], ["H", "24e", 0.3036, 0, 0]], "relaxed_in": "r²SCAN", "starting_structure": "a calculated one from the Alexandria database"}, "values": {"bulk_modulus_GPa": 27.4, "shear_modulus_GPa": 17.1, "young_modulus_GPa": 42.5, "poisson_ratio": 0.24, "elastically_stable": true, "elastic_constants_GPa": {"C11": 50.5, "C12": 15.8, "C44": 17.0}, "density_g_per_cm3": 4.34, "hydrostatic_bulk_modulus_GPa": 27.4, "bulk_modulus_bounds_GPa": [27.4, 27.4], "shear_modulus_bounds_GPa": [17.1, 17.1], "universal_anisotropy_index": 0.0, "bulk_over_shear_modulus": 1.6, "young_moduli_along_x_y_z_GPa": [43.0, 43.0, 43.0], "linear_compressibilities_along_x_y_z_per_TPa": [12.2, 12.2, 12.2], "longitudinal_sound_speed_km_per_s": 3.4, "transverse_sound_speed_km_per_s": 1.99, "mean_sound_speed_km_per_s": 2.2, "debye_temperature_K": 262, "minimum_lattice_thermal_conductivity_W_per_m_K": 0.66}, "ground_state": {"method": "r²SCAN", "program": "dft", "energy_above_hull_meV_per_atom": 0, "magnetic_order": "none"}, "run_times": {"this_property": ["r²SCAN relaxation in a fixed cell for the elastic constants, 2 runs (10 atoms, 5×5×5 k-mesh, 4 steps): 14 s each on 4 vCPUs (Intel Xeon)."]}}